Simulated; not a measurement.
{"formula": "NbCo2", "space_group": "Fd-3m", "property": "relaxed structure and ground state", "method": {"name": "vdW-DF-cx", "program": "VASP 6.6.1", "in_general": "The crystal is relaxed with density functional theory in VASP, a plane-wave PAW code, using vdW-DF-cx, a nonlocal van der Waals functional, with spin. DFT starts from a learned potential's guess (PET-MAD or PET-OMat) where that lies near the starting structure, and from the starting structure too where the guess goes far. A few collinear magnetic orders are tried wherever a moment survives, and the relaxation keeps the starting symmetry unless such an order lowers it. All this is at 0 K, for perfectly ordered crystals, without zero-point energy, spin–orbit coupling or a Hubbard U. VASP gives the energies, forces and stresses, and our own optimiser moves the atoms and the cell, with the stress corrected for the finite cutoff."}, "values": {"volume_Å3_per_atom": 12.28, "density_g_per_cm3": 9.5, "formation_energy_eV_per_atom": -0.184, "band_gap_eV": 0.0, "magnetic_order": "none"}, "structure": {"origin_choice": 2, "cell": {"a": 6.655}, "sites": [["Nb", "8a", 0.125, 0.125, 0.125], ["Co", "16d", 0.5, 0.5, 0.5]], "relaxed_in": "vdW-DF-cx", "starting_structure": "a measured one from the Crystallography Open Database", "before_relaxation": {"space_group": "Fd-3m", "origin_choice": 2, "cell": {"a": 6.774}, "sites": [["Nb", "8a", 0.125, 0.125, 0.125], ["Co", "16d", 0.5, 0.5, 0.5]]}}, "measured": ["Measured at an unlisted temperature: a = 6.774 Å (Pargeter and Hume-Rothery, Journal of the Less-Common Metals 12, 366, 1967; COD 1525052). The relaxed volume is 5.2% smaller."], "notes_on_the_results": {"notes": ["Relaxed NbCo₂: space group Fd-3m, 6 atoms in the primitive cell, 12.28 Å³ per atom, 9.50 g/cm³", "Neighbours: Nb has 12 Co at 2.76 Å and 4 Nb at 2.88 Å. Co has 6 Co at 2.35 Å and 6 Nb at 2.76 Å [icosahedron].", "Formation energy: −0.184 eV per atom, from bcc Nb (space group Im-3m) and ferromagnetic hcp Co (space group P6_3/mmc).", "Magnetism: no moments. No lower state came from starting with parallel or opposed spins. The relaxation ended with a net 0.09 μB in its cell of 6 atoms, which counts as only a trace, so the final run had no spin.", "Band gap (vdW-DF-cx): none, so it is a metal. The density of states at the Fermi level, averaged over about 0.1 eV, is 1.50 per eV per atom."]}, "run_times": {"this_calculation": ["VASP, vdW-DF-cx single point, 12 runs: from 43 s (6 atoms, 432 k-points, light settings) to 6.6 min (12 atoms, 256 k-points, spin-polarised, light settings) on 16 vCPUs, summing to 27 min.", "The learned potential PET-OMat, finite-difference Hessian to precondition DFT's relaxation, 3 runs (6 atoms): 7 to 9 s each on 4 vCPUs (AMD EPYC), summing to 24 s.", "VASP, vdW-DF-cx relaxation, 3 runs (6 atoms): from 3.9 min (9×9×9 k-mesh, 4 steps) to 9.3 min (7×7×7 k-mesh, spin-polarised, 5 steps) on 16 vCPUs, summing to 20 min.", "VASP, vdW-DF-cx single point with band energies (6 atoms, 9×9×9 k-mesh, bands at 68 k-points): 88 s on 16 vCPUs (AMD EPYC).", "Together these used 13 vCPU-hours."]}}